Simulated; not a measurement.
{"material": "amorphous Zn₆₄In₃₆ oxide", "family": "amorphous oxide semiconductors", "design": {"base": "In", "second": "Zn", "second_percent": 64, "third": null, "third_percent": 0, "fourth": null, "fourth_percent": 0}, "nominal_atomic_percent": {"In": 16.51, "O": 54.13, "Zn": 29.36}, "method": "One cell of this glass, which learned potentials quenched from the melt and DFT then relaxed. One cell's values scatter about the glass's. Springs kept the hot anions from pairing. So fast a quench leaves more disorder than a real glass has, and the composition may really crystallise or unmix. VASP then calculated the cells in r²SCAN+rVV10 at one k-point, without spin. A cell counts as relaxed if no force is over 0.15 eV/Å. A learned potential proposes how the ions follow a strain or a field, and directions in which it slides are pinned. That can leave one cell's modulus a fifth too high. The moduli are Voigt's averages, an upper bound. Neighbours are counted within 1.32 times the cation's usual distance to its three nearest anions, and their means are over the cations. The mean bond length averages each kind of bond's median. The formation energy is from the elements' crystals and molecules, whose runs had their own cutoff and k-meshes, with no correction. The electrons' responses are plain r²SCAN's. ε∞ is from our DFT code, by perturbation theory on a 3×3×3 mesh, with the cells as VASP had relaxed them. The ions' part of κ is VASP's, with Born charges from a finite field at one k-point. The spectrum is VASP's, of independent electrons on a 3×3×3 mesh, with the empty bands raised by HSE06's shift. Tauc's line is fitted where α is 30,000 to 200,000 per cm, and no gap is given where it ends well below the cells' lowest transitions. The index is at 633 nm, from our DFT code's ε∞, with that spectrum's dispersion.", "check_against_measurements": {"summary": "Against measurements on dense films and bulk glasses of oxides and oxynitrides, this method's mean error, and its root-mean-square error in a change, were: density 1% low and 5% (45 cases); Young's modulus 18% low and 21% (29 cases); index 1% high and 3% (34 cases); dielectric constant κ 3% low and 37% (76 cases); Tauc gap 13% low and 23% (31 cases, and 1 with no value). Over amorphous materials of all sorts, they were 1% high and 2% for 50 bond lengths, and 1% high and 13% for 53 coordination numbers. No formation energy or thermal conductivity was compared. Those cases had ε∞ from VASP's finite field at one k-point, so the index and κ with our DFT code's ε∞ haven't been compared with measurements.", "properties": {"density": {"bar": "met", "least_change_taken_as_resolved": "12%"}, "Young's modulus": {"bar": "missed, with an error in a change of 21% (23% among films), against a bar of 11% and 64% for predicting no change", "least_change_taken_as_resolved": "26%"}, "refractive index": {"bar": "missed, with an error in a change of 4.1% among films, against a bar of 3.5% and 19% for predicting no change", "least_change_taken_as_resolved": "7%"}, "dielectric constant κ": {"bar": "missed, with an error in a change of 37% (45% among films), against a bar of 15% and 90% for predicting no change", "least_change_taken_as_resolved": "57%"}, "mean bond length": {"bar": "missed, with an error in a change of 2.7% among films, against a bar of 2% and 22% for predicting no change", "least_change_taken_as_resolved": "4%"}, "mean coordination number": {"bar": "missed, with an error in a change of 13% (15% among films), against a bar of 10% and 69% for predicting no change", "least_change_taken_as_resolved": "17%"}}}, "atoms_in_the_cell": {"In": 16, "O": 52, "Zn": 28}, "density_g_per_cm3": 5.973, "youngs_modulus_gpa": 90.07, "mean_coordination": 4.409, "mean_bond_length_angstrom": 2.04, "formation_energy_ev_per_atom": -1.625, "static_dielectric_constant": 13.084, "refractive_index": 2.201, "bulk_modulus_gpa": 103.579, "shear_modulus_gpa": 33.234, "electronic_dielectric_constant": 4.405, "hse06_gap_between_levels_at_gamma_ev": 2.193, "failures": [], "structure_from_the_learned_potential": {"cubic_cell_side_angstrom": 10.797, "positions_angstrom": {"In": [[1.837, 2.319, 6.521], [3.335, 5.564, 6.232], [6.153, 7.639, 7.591], [5.057, 2.592, 6.192], [4.222, 10.215, 8.282], [9.322, 0.839, 0.473], [10.748, 5.436, 6.593], [8.923, 8.359, 4.954], [9.537, 1.065, 6.141], [6.671, 0.004, 5.564], [7.765, 3.785, 7.592], [7.171, 6.425, 1.824], [8.392, 6.418, 9.506], [6.587, 5.784, 5.163], [10.065, 8.545, 1.559], [4.125, 7.534, 10.748]], "O": [[6.828, 3.058, 9.37], [10.446, 1.647, 2.2], [2.555, 1.106, 0.02], [2.652, 5.901, 4.301], [0.758, 0.552, 6.06], [7.734, 7.145, 6.142], [2.926, 8.988, 0.74], [8.621, 10.008, 6.435], [9.388, 4.387, 2.596], [3.139, 3.0, 4.964], [5.227, 10.72, 2.002], [4.906, 6.866, 5.954], [4.538, 8.074, 8.831], [8.34, 9.915, 1.379], [3.733, 3.947, 10.005], [4.433, 2.483, 1.888], [1.461, 3.228, 8.423], [2.22, 9.893, 8.522], [3.614, 1.451, 7.547], [6.697, 5.634, 8.304], [5.937, 5.643, 3.258], [10.585, 8.416, 7.918], [9.737, 2.93, 10.652], [7.261, 9.488, 4.066], [9.524, 5.074, 8.237], [7.453, 5.297, 0.203], [9.918, 7.276, 10.652], [5.491, 0.06, 9.852], [3.79, 5.987, 1.343], [0.569, 3.776, 5.463], [8.436, 1.315, 4.416], [7.68, 2.071, 1.649], [6.646, 1.457, 7.06], [2.114, 8.88, 5.362], [0.696, 7.162, 2.455], [1.747, 6.021, 7.443], [6.85, 3.868, 5.741], [1.679, 4.189, 1.965], [10.452, 6.768, 5.052], [2.355, 0.345, 3.126], [9.399, 2.496, 7.519], [4.32, 4.186, 7.34], [0.219, 10.23, 0.585], [7.569, 8.311, 9.026], [1.991, 6.517, 10.174], [4.393, 8.393, 3.461], [10.257, 9.546, 3.715], [8.396, 0.098, 9.538], [6.1, 8.032, 0.904], [5.381, 1.346, 4.476], [5.29, 9.536, 6.587], [8.673, 7.344, 2.884]], "Zn": [[6.108, 1.603, 2.611], [1.75, 4.138, 3.924], [1.091, 10.373, 4.349], [1.751, 6.132, 1.254], [8.675, 10.651, 3.157], [1.196, 9.365, 7.027], [10.427, 3.274, 8.942], [1.389, 7.466, 4.264], [2.968, 2.23, 9.292], [7.787, 3.433, 0.278], [1.823, 10.009, 10.34], [3.644, 1.743, 3.539], [6.877, 1.155, 8.945], [3.491, 9.725, 2.382], [10.746, 3.505, 1.44], [4.091, 8.642, 5.334], [8.859, 2.71, 3.209], [4.437, 0.887, 0.532], [9.022, 9.465, 8.327], [4.178, 6.489, 3.157], [7.005, 9.512, 10.579], [5.358, 4.412, 9.077], [6.116, 9.11, 2.582], [10.055, 5.975, 3.257], [1.311, 0.914, 1.567], [3.64, 4.028, 1.164], [0.601, 7.493, 9.345], [2.336, 4.98, 9.036]]}}, "structure_relaxed_by_dft": {"cubic_cell_side_angstrom": 10.775, "positions_angstrom": {"In": [[1.824, 2.324, 6.503], [3.327, 5.522, 6.194], [6.137, 7.621, 7.572], [5.043, 2.583, 6.19], [4.191, 10.186, 8.27], [9.302, 0.835, 0.478], [10.719, 5.452, 6.592], [8.91, 8.341, 4.948], [9.513, 1.065, 6.133], [6.659, 10.774, 5.557], [7.741, 3.789, 7.582], [7.163, 6.382, 1.82], [8.38, 6.417, 9.488], [6.578, 5.781, 5.137], [10.039, 8.527, 1.561], [4.117, 7.509, 10.726]], "O": [[6.802, 3.045, 9.348], [10.43, 1.66, 2.213], [2.556, 1.097, 0.019], [2.639, 5.886, 4.275], [0.755, 0.552, 6.051], [7.728, 7.124, 6.139], [2.912, 8.954, 0.75], [8.606, 9.985, 6.42], [9.342, 4.394, 2.571], [3.135, 3.021, 4.959], [5.238, 10.693, 1.994], [4.893, 6.84, 5.941], [4.534, 8.068, 8.822], [8.315, 9.889, 1.371], [3.727, 3.929, 10.0], [4.442, 2.481, 1.892], [1.46, 3.216, 8.406], [2.191, 9.835, 8.504], [3.591, 1.427, 7.518], [6.673, 5.628, 8.3], [5.919, 5.601, 3.242], [10.542, 8.358, 7.865], [9.716, 2.908, 10.629], [7.249, 9.462, 4.066], [9.503, 5.072, 8.234], [7.449, 5.276, 0.19], [9.914, 7.273, 10.626], [5.476, 0.052, 9.832], [3.788, 5.972, 1.341], [0.562, 3.785, 5.456], [8.403, 1.326, 4.413], [7.678, 2.048, 1.645], [6.634, 1.456, 7.046], [2.113, 8.875, 5.34], [0.689, 7.153, 2.445], [1.755, 6.016, 7.419], [6.817, 3.867, 5.735], [1.666, 4.183, 1.946], [10.435, 6.766, 5.039], [2.357, 0.351, 3.122], [9.38, 2.516, 7.483], [4.29, 4.163, 7.348], [0.213, 10.219, 0.599], [7.547, 8.3, 9.009], [2.006, 6.501, 10.143], [4.401, 8.383, 3.457], [10.231, 9.533, 3.701], [8.4, 0.11, 9.51], [6.091, 7.989, 0.898], [5.364, 1.335, 4.478], [5.282, 9.515, 6.585], [8.644, 7.327, 2.885]], "Zn": [[6.114, 1.594, 2.628], [1.722, 4.129, 3.899], [1.088, 10.359, 4.333], [1.749, 6.131, 1.246], [8.646, 10.641, 3.148], [1.167, 9.345, 6.994], [10.404, 3.266, 8.923], [1.397, 7.457, 4.246], [2.975, 2.221, 9.269], [7.756, 3.412, 0.277], [1.809, 9.985, 10.324], [3.635, 1.748, 3.54], [6.864, 1.141, 8.926], [3.497, 9.713, 2.378], [10.718, 3.514, 1.417], [4.085, 8.629, 5.326], [8.86, 2.71, 3.211], [4.445, 0.902, 0.536], [9.007, 9.443, 8.314], [4.169, 6.485, 3.153], [6.977, 9.492, 10.558], [5.342, 4.415, 9.08], [6.13, 9.08, 2.564], [10.034, 5.96, 3.261], [1.316, 0.926, 1.567], [3.64, 4.022, 1.177], [0.623, 7.475, 9.301], [2.347, 4.964, 9.006]]}}, "run_times": ["melt and quench on the learned potential PET-MAD-S 1.6, 6 runs (96 to 98 atoms): 2,405 to 6,053 s each on 16 vCPUs (AMD EPYC, Intel Xeon).", "r²SCAN response to a field in our DFT code, 4 runs (96 to 98 atoms): 27 to 34 s each on one H100."]}